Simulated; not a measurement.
{"formula": "TlNp2Br8", "space_group": "P-1", "property": "band gap", "method": {"name": "HSE06, without phonons or spin–orbit coupling", "program": "The DFT code, with its own PAW data", "known_error": "We have no test on such magnets, and in our tests on four magnetic dioxides of actinides HSE06 missed the measured gap by 0.3 eV on average."}, "notes": ["Spin–orbit coupling, which is left out, may narrow or close this gap.", "In our tests on 202 insulators with thallium, it took 0.15 eV off the gap in the median, and up to 1.0.", "HSE06 with spin–orbit coupling isn't set up here for magnets.", "The remaining notes are on the crystal's structure and ground state.", "A partly filled 5f shell has several states in r²SCAN, and a calculation can end in one that is up to 0.1 eV per atom above the lowest, with another gap and another ranking of the magnetic orders. An order of the 5f electrons can distort a crystal far more here than it really does: in our tests it strained a cubic one by 3.5%.", "The ground state's moments on neptunium are the spins alone, without the orbital moments that spin–orbit coupling brings. The real moments on neptunium, and their order, may be quite different, or they may vanish.", "r²SCAN+rVV10 can give a metal moments that are too large, or that the real one lacks, and can choose the wrong order."], "caution": "The crystal's structure or ground state is in some doubt; see the notes after the results.", "structure": {"cell": {"a": 5.783, "b": 7.495, "c": 8.269, "alpha": 111.42, "beta": 94.43, "gamma": 96.88}, "sites": [["Tl", "1a", 0, 0, 0], ["Np", "2i", 0.4859, 0.6724, 0.3137], ["Br", "2i", 0.0092, 0.7006, 0.2164], ["Br", "2i", 0.2173, 0.3749, 0.4103], ["Br", "2i", 0.3448, 0.931, 0.6416], ["Br", "2i", 0.4685, 0.7042, 0.9532]], "relaxed_in": "r²SCAN+rVV10", "starting_structure": "a calculated one from the Alexandria database"}, "values": {"band_gap_eV": 0.89, "gap_type": null, "least_direct_gap_eV": null, "band_gap_with_spin_orbit_eV": null}, "ground_state": {"method": "r²SCAN+rVV10", "program": "dft", "energy_above_hull_meV_per_atom": 24, "band_gap_eV": 0.0, "band_gap_with_spin_orbit_eV": 0.0, "magnetic_order": "ferromagnetic", "kind_of_order_is_decided_in_this_method": false}, "notes_on_the_results": {"notes": ["By itself the majority spin has a gap of 0.89 eV, and the minority spin one of 3.03.", "The band edges were sought over the whole zone, but the least direct gap wasn't.", "HSE06's state is the lowest that the DFT code found in a search among other orbitals, spin states and valences, in the ground state's cell and magnetic order.", "It lies 8.9 meV per atom below the state that HSE06 reaches without a search, which over the whole zone has no gap, or one under 0.05 eV.", "Atoms of Np whose moments are alike in size in r²SCAN+rVV10, at about 3.40 μB, have from 3.15 to 3.84 μB in it.", "Its electrons have less symmetry than the structure, which wasn't relaxed in that state.", "A distortion would probably widen the gap.", "The search can miss a lower state, and doesn't try orders of the charges or orbitals that need a larger cell.", "The gap is from a k-mesh of 45 points, and changes by under 1% on one of 112.", "The structure was relaxed as a metal's, since r²SCAN+rVV10 leaves it no gap.", "The remaining notes are on the crystal's structure and ground state.", "The crystal's relaxation began in space group C2/m with 11 atoms in the primitive cell, and didn't keep that symmetry.", "The magnetic order is undecided, since the lowest states are too close to rank with confidence.", "The ground state's Fermi level lies about 0.2 eV below a gap of about 1.0 eV, with 1 hole between them for every 11 atoms. r²SCAN puts the filled 5f levels of neptunium too high and the empty ones too low, which can close a gap, and then makes its magnetic order unreliable. Such salts are usually insulators, so the real crystal may well have a gap."]}, "run_times": {"this_property": ["HSE06 single point (11 atoms, 45 k-points, spin-polarised): 59 s on 16 vCPUs (Intel Xeon).", "HSE06 search for a lower state of the electrons (11 atoms, 45 k-points, spin-polarised): 8.4 min on 16 vCPUs (Intel Xeon).", "HSE06 single point with a search for the band edges (11 atoms, 45 k-points, spin-polarised): 43 s on 16 vCPUs (Intel Xeon).", "HSE06 single point with a search for the band edges, on a denser k-mesh (11 atoms, 112 k-points, spin-polarised): 90 s on 16 vCPUs (Intel Xeon).", "HSE06 single point, repeated for the band edges of the state without a search (11 atoms, 45 k-points, spin-polarised): 1.7 min on 16 vCPUs (Intel Xeon).", "HSE06 single point for the band edges of the state without a search (11 atoms, 45 k-points, spin-polarised): 55 s on 16 vCPUs (Intel Xeon).", "Together these used 3.8 vCPU-hours."]}}